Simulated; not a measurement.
{"formula": "Sb1.25Rh0.75Se3", "space_group": "P1", "property": "random alloy", "of": {"alloy": "(Sb1-xRhx)2Se3", "x": 0.375}, "method": {"name": "r²SCAN+rVV10 on a special quasirandom cell of 60 atoms, at 0 K and without the entropy of mixing", "program": "The DFT code, and icet 4.0 for the arrangement", "known_error": "We have no test on such alloys, and in our tests on eight alloys of two metals, the mixing energy missed the measured or fitted one by 17 meV per atom on average, and by 48 in Cu–Au."}, "notes": ["Rh could take 8 kinds of site, and which it prefers wasn't sought.", "The formation energy is relative to rhombohedral Sb, fcc Rh and trigonal Se."], "caution": "Some of these results are doubtful; see the notes after them.", "values": {"mixing_energy_meV_per_atom": -18.8, "interaction_parameter_eV_per_shared_site": -0.2, "formation_energy_eV_per_atom": -0.302, "net_spin_moment_μB_per_atom": 0.0, "density_g_per_cm3": 6.4, "volume_Å3_per_atom": 24.2, "volume_above_vegards_law_percent": -2.8}, "structure": {"cell": {"a": 3.86, "b": 10.179, "c": 12.326, "alpha": 90, "beta": 90, "gamma": 90}, "sites": [[{"Sb": 0.625, "Rh": 0.375}, "1a", 0, 0, 0], [{"Sb": 0.625, "Rh": 0.375}, "1a", 0, 0.1704, 0.5], [{"Sb": 0.625, "Rh": 0.375}, "1a", 0, 0.3576, 0.1839], [{"Sb": 0.625, "Rh": 0.375}, "1a", 0.125, 0.8127, 0.6839], [{"Sb": 0.625, "Rh": 0.375}, "1a", 0.25, 0.3127, 0.8973], [{"Sb": 0.625, "Rh": 0.375}, "1a", 0.5, 0.5, 0.5811], [{"Sb": 0.625, "Rh": 0.375}, "1a", 0.5, 0.6704, 0.0811], [{"Sb": 0.625, "Rh": 0.375}, "1a", 0.5, 0.8576, 0.3973], ["Se", "1a", 0, 0.0182, 0.3326], ["Se", "1a", 0, 0.3621, 0.6665], ["Se", "1a", 0, 0.4854, 0.9993], ["Se", "1a", 0, 0.685, 0.4993], ["Se", "1a", 0, 0.8083, 0.1665], ["Se", "1a", 0.375, 0.8621, 0.9147], ["Se", "1a", 0.5, 0.185, 0.0818], ["Se", "1a", 0.5, 0.5182, 0.2485], ["Se", "1a", 0.625, 0.6522, 0.7485], ["Se", "1a", 0.625, 0.9854, 0.5818], ["Se", "1a", 0.75, 0.1522, 0.8326], ["Se", "1a", 0.75, 0.3083, 0.4147]], "relaxed_in": "r²SCAN+rVV10", "starting_structure": "one between the relaxed Sb2Se3 and Rh2Se3, both begun in the structure of Sb2Se3, which is a measured one from the Crystallography Open Database"}, "ground_state": {"method": "r²SCAN+rVV10", "program": "dft", "energy_above_hull_meV_per_atom": 112}, "notes_on_the_results": {"notes": ["The cell didn't keep the structure that is given, since its atoms moved up to 1.3 Å from their sites, so its values are those of a distorted form.", "The cell has no gap in r²SCAN+rVV10, so HSE06 wasn't run.", "Rh2Se3 keeps this space group, but differs much from Sb2Se3 in its atoms' places or its cell's shape, and the mixing energy and Vegard's law are taken from that form.", "By a learned potential, Rh2Se3 would distort in this structure and gain 67 meV per atom. Its energy and volume leave that out, while the alloy's cell was free to distort, so the mixing energy may be too low, and the departure from Vegard's law may be the distortion's.", "Among measured and predicted phases the hull is of RhSbSe4 (C2/m), another form of Sb2Se3 (Pnma) and RhSbSe (P2_13), and lies 131 meV per atom below those end members.", "The mixing energy takes the end members on the cell's own k-points, and would be −18.8 meV per atom with them on their usual meshes. In our tests on small cells of metals, the k-points left errors of up to 4 meV per atom in the mixing energy.", "Neither end member was found to have moments, and the cell was started with parallel spins on Rh. Another cell, which was started without spin, gave a mixing energy of −18.8 meV per atom, at x = 0.375. No other start was tried, so a lower state may exist.", "The cell ended with next to no moment.", "The structure is the supercell's average, in Sb2Se3's symmetry, and the atoms lie up to 1.27 Å from its sites. A learned potential took the relaxation's first steps, and DFT finished it."]}, "run_times": {"this_property": ["r²SCAN+rVV10 single point, 2 runs (20 atoms): 16 s (12 k-points) and 2.4 min (20 k-points, spin-polarised) on 4 vCPUs.", "r²SCAN+rVV10 relaxation (20 atoms, 20 k-points, 9 steps): 46 s on 16 vCPUs (Intel Xeon).", "r²SCAN+rVV10 relaxation (20 atoms, 84 k-points, 6 steps): 5 s on one H100 GPU.", "r²SCAN+rVV10 single point with band energies, 3 runs (20 atoms, 20 k-points): from 31 s (bands at 41 k-points) to 59 s (bands at 37 k-points) on 4 vCPUs, summing to 2.2 min.", "r²SCAN+rVV10+SOC single point with band energies (20 atoms, 12 k-points, bands at 15 k-points): 2.5 min on 4 vCPUs (Intel Xeon Platinum 8375C).", "The learned potential PET-MAD, first guess at the structure, which DFT may not use (20 atoms): 23 s on 4 vCPUs (AMD EPYC).", "r²SCAN+rVV10 single point, 2 runs (20 atoms, 20 k-points, spin-polarised): 35 to 55 s each on 4 vCPUs (AMD EPYC).", "r²SCAN+rVV10 single point, 10 runs: from 10 s (20 atoms, 84 k-points, light settings) to 3.0 min (60 atoms, 72 k-points) on 16 vCPUs (AMD EPYC), summing to 8.2 min.", "r²SCAN+rVV10 relaxation, 9 runs: from 20 s (20 atoms, 32 k-points, 9 steps) to 7.0 min (60 atoms, 36 k-points, spin-polarised, 5 steps) on 16 vCPUs (AMD EPYC), summing to 22 min.", "r²SCAN+rVV10 single point with band energies, 6 runs: from 19 s (20 atoms, 144 k-points, bands at 11 k-points) to 8.4 min (60 atoms, 36 k-points, bands at 125 k-points) on 16 vCPUs (AMD EPYC), summing to 18 min.", "The learned potential PET-OMat, relaxations of the shaken end members, with the choice of their supercell (60 atoms): 1.7 min on 4 vCPUs (AMD EPYC).", "icet and the learned potential PET-OMat, search for a special quasirandom structure, and its relaxation to start DFT from (60 atoms): 3.5 min on 4 vCPUs (AMD EPYC).", "r²SCAN+rVV10 relaxation, unconverged (60 atoms, 36 k-points, spin-polarised, 7 steps): 13 min on 16 vCPUs (AMD EPYC).", "Together these used 17 vCPU-hours and 5 s of an H100.", "Of these, the runs added for a random alloy's supercell (methods run: r²SCAN+rVV10, a learned potential) used 17 vCPU-hours and 5 s of an H100.", "A calculation may also rest on runs that weren't added for it.", "Its runs, timed or not, include those on its pure end members."]}}